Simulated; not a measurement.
{"formula": "Pd8Sn2B", "space_group": "Immm", "property": "relaxed structure and formation energy", "method": {"name": "r²SCAN", "program": "dft", "known_error": "On alloys and other crystals with few anions or none in our tests, it missed measured formation enthalpies by 0.05 eV per atom and volumes by 1.5% on average. Its competing phases and elements may have used any of our builds. Put on one zero, their energies agreed within 0.13 meV per atom in nine of ten, but about one magnetic run in fifty ended in another state."}, "notes": ["A learned potential took the relaxation's first steps, and DFT finished it. No distortion of lower symmetry was looked for, except any that an order of spins or orbitals brings, so the crystal may be unstable against one.", "The values with spin–orbit coupling rest on a further run, with no atom moved. All the others leave it out.", "The hull is built from a list of measured and predicted phases of these elements, in the same method. Most of those were relaxed by a learned potential and then loosely by DFT, which in a few left the potential's cell as it was.", "In our tests the cohesive energies of 22 transition metals missed by 0.4 eV per atom on average, and a compound carries its elements' errors in proportion.", "The states at the Fermi level are averaged over about 0.1 eV.", "A label such as Pd1 counts that element's sites, in the structure's order.", "Our list of phases has no other structure of this formula, so none was compared.", "r²SCAN puts grey tin, the reference for Sn, about 0.1 eV per atom too far below white tin, the metal (against the real difference in Mehl et al., arXiv:2010.07168). So a metal's formation energy can be about 0.1 eV too high for each Sn atom, as our fit to measured intermetallics also finds, with a wide scatter. That changes its energy above the hull only where elemental Sn is a competing phase."], "structure": {"cell": {"a": 4.565, "b": 5.629, "c": 13.05}, "sites": [["Pd", "4g", 0, 0.2433, 0], ["Pd", "4i", 0, 0, 0.1933], ["Pd", "8l", 0, 0.252, 0.381], ["Sn", "4j", 0.5, 0, 0.3184], ["B", "2b", 0, 0.5, 0.5]], "relaxed_in": "r²SCAN", "before_relaxation": {"source": "a calculated one from the Alexandria database", "space_group": "Immm", "cell": {"a": 4.616, "b": 5.683, "c": 13.164}, "sites": [["Pd", "4g", 0, 0.2432, 0], ["Pd", "4i", 0, 0, 0.1927], ["Pd", "8l", 0, 0.2519, 0.3814], ["Sn", "4j", 0.5, 0, 0.3179], ["B", "2b", 0, 0.5, 0.5]]}}, "values": {"formation_energy_eV_per_atom": -0.363, "energy_above_hull_meV_per_atom": 77, "cohesive_energy_eV_per_atom": 4.5, "band_gap_eV": 0.0, "states_at_fermi_level_per_eV_per_atom": 0.35, "unenhanced_sommerfeld_coefficient_mJ_per_K2_per_mol_of_atoms": 0.83, "density_g_per_cm3": 10.89, "volume_Å3_per_atom": 15.25, "magnetic_order": "none", "formation_energy_with_spin_orbit_eV_per_atom": -0.358, "band_gap_with_spin_orbit_eV": 0.0, "states_at_fermi_level_with_spin_orbit_per_eV_per_atom": 0.36, "dimensions_of_bonding": 3, "is_polar": false, "nearest_neighbours_Å": {"Pd–B": 2.09, "Pd–Sn": 2.78}, "neighbours": {"Pd1": "2 B at 2.66 Å, 8 Pd at 2.74 to 2.89 Å and 2 Sn at 2.78 Å", "Pd2": "4 Sn (2 at 2.81 and 2 at 2.82 Å) and 8 Pd (2 at 2.83, 4 at 2.85 and 2 at 2.87 Å) [anticuboctahedron]", "Pd3": "1 B at 2.09 Å, 7 Pd at 2.76 to 2.85 Å and 3 Sn (2 at 2.81 and 1 at 2.95 Å)", "Sn": "12 Pd at 2.78 to 2.95 Å [anticuboctahedron]", "B": "8 Pd (4 at 2.09 and 4 at 2.66 Å)"}, "lowest_mixture_of_other_formulas": [{"formula": "Pd3Sn", "space_group": "Pm-3m", "share_of_atoms": 0.727, "formation_energy_eV_per_atom": -0.5, "structure_is_from": "the Materials Project"}, {"formula": "Pd2B", "space_group": "Pnnm", "share_of_atoms": 0.273, "formation_energy_eV_per_atom": -0.277, "structure_is_from": "the Materials Project"}], "energy_above_that_mixture_meV_per_atom": 77}, "notes_on_the_results": {"notes": ["The formation energy is relative to fcc Pd (ferromagnetic in r²SCAN, unlike the real metal; the moments lower that metal by about 10 meV per Pd atom), grey Sn and α-rhombohedral B.", "No lower state came from starting with parallel spins."]}, "run_times": {"relaxation_and_ground_state": ["The learned potential PET-MAD, first guess at the structure, which DFT may not use (11 atoms): 10 s on 4 vCPUs (Intel Xeon).", "r²SCAN single point, 5 runs (11 atoms): from 19 s (48 k-points, spin-polarised) to 47 s (540 k-points) on 4 vCPUs (Intel Xeon), summing to 2.5 min.", "r²SCAN relaxation (11 atoms, 240 k-points, 5 steps): 15 s on 16 vCPUs (Intel Xeon).", "r²SCAN single point with band energies (11 atoms, 243 k-points, bands at 210 k-points): 13 s on 16 vCPUs (Intel Xeon).", "r²SCAN single point with density of states (11 atoms, 135 k-points, 1,080-point k-mesh for the density of states): 12 s on 16 vCPUs (Intel Xeon).", "r²SCAN+SOC single point with density of states (11 atoms, 135 k-points, 1,080-point k-mesh for the density of states): 56 s on 16 vCPUs (Intel Xeon).", "Together these used 36 vCPU-minutes."]}}